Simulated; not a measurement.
{"formula": "CuNiF4", "space_group": "Pc", "property": "altermagnetism and spin splitting", "method": {"name": "r²SCAN+U (U = 3 eV on Cu and 2.4 eV on Ni)", "program": "dft", "known_error": "Its classing of a given order agreed with a second analysis for all 137 antiferromagnets in our tests, and r²SCAN overstated the largest splitting by 40% in the one metal that we set against photoemission (Yang et al., arXiv:2405.12575)."}, "notes": ["The remaining notes are on the crystal's structure and ground state.", "In our tests on five chlorides and bromides, the gap in r²SCAN with a U was up to 1.5 eV too narrow. We have tested no fluoride, whose gap may be several eV too narrow.", "r²SCAN+U can choose the wrong magnetic order, or give one to a crystal that really has none.", "Where Cu is beyond divalent, the gap and the moments can be false: r²SCAN with a U gave both to LaCuO₃, whose films are paramagnetic metals (Wang et al., arXiv:2504.07369, 2025).", "With a U, an order of the d orbitals can distort a crystal far more than it really does."], "values": {"is_altermagnet": true, "largest_spin_moment_within_a_sphere_μB": 1.75, "wave_type": "d", "mean_splitting_in_the_top_1_eV_of_filled_states_eV": 0.029, "mean_splitting_in_the_bottom_1_eV_of_empty_states_eV": 0.029, "largest_splitting_in_those_filled_states_eV": 0.181, "is_clearly_below_other_sorts_of_order": true, "best_other_order_less_best_altermagnet_meV_per_magnetic_atom": 2.1}, "structure": {"cell": {"a": 5.149, "b": 4.557, "c": 5.684, "beta": 93.23}, "sites": [["Cu", "2a", 0, 0.2504, 0], ["Ni", "2a", 0.4966, 0.2475, 0.7056], ["F", "2a", 0.1726, 0.0078, 0.712], ["F", "2a", 0.3313, 0.4812, 0.9618], ["F", "2a", 0.6667, 0.0101, 0.973], ["F", "2a", 0.8268, 0.4779, 0.7596]], "relaxed_in": "r²SCAN+U (U = 3 eV on Cu and 2.4 eV on Ni)", "starting_structure": "a calculated one from the Alexandria database"}, "ground_state": {"method": "r²SCAN+U", "program": "dft", "energy_above_hull_meV_per_atom": 17, "magnetic_order": "antiferromagnetic"}, "notes_on_the_results": {"notes": ["In the calculated order, spins are parallel out to 3.13 Å, and opposed in all of the Cu–Ni pairs at 3.57 Å and in all of the Ni–Ni pairs at 3.63 Å. The real crystal's pattern can be another.", "It is an altermagnet, of d-wave type. No translation or inversion takes one spin's atoms to the other's, but a glide reflection does. So the two spins' bands are split, with a sign that changes across two surfaces through Γ. Of the orders that were searched, the best that isn't an altermagnet lies 2.2 meV per Cu or Ni atom higher. That compares the best order of each sort on the structure and k-points of the search's rougher runs, and so leaves out what each gains by relaxing. An order that alternates from cell to cell is no altermagnet. For each of the 7 distinct ways to double the cell, the one that is most like this order was also run, with no atom moved from this order's own relaxed structure. The lowest of those, which alternates across the (001) planes, lies 2.1 meV per Cu or Ni atom higher. The energy that is given for the best other order counts the lowest of the doubled cells too.", "The splittings leave out spin–orbit coupling, and are between each band and the same band of the other spin at its k-point. A mean splitting is over a mesh of 1,009 k-points that is skewed to keep off the planes where symmetry allows no splitting. The largest splitting found in the top 1 eV of the filled states is 0.18 eV, between −1.15 and −0.97 eV from the valence top, at a point near k = (0.22, 0.23, 0.48). Bands are paired in order of energy, which understates a splitting where they cross. Here k is in the reciprocal axes of the conventional cell.", "Its class and wave type belong to the distorted crystal, and can be others in space group Pnc2, with which the relaxation began.", "The remaining notes are on the crystal's structure and ground state.", "The crystal's relaxation began in space group Pnc2 with 12 atoms in the primitive cell, and didn't keep that symmetry.", "Another structure of this formula, one built by analogy with a form of LiCoF₄, in space group P2_1/c, lies 16 meV per atom below the crystal."]}, "run_times": {"this_property": ["r²SCAN+U single point with band energies, 2 runs (12 atoms, 280 k-points, bands at 252 k-points, spin-polarised): 44 to 45 s each on 16 vCPUs (AMD EPYC).", "r²SCAN+U single point, 8 runs (spin-polarised): from 20 s (12 atoms, 192 k-points) to 41 s (24 atoms, 96 k-points) on 16 vCPUs (AMD EPYC), summing to 3.9 min.", "Together these used 87 vCPU-minutes."]}}